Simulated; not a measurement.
{"formula": "KRhNp2S4", "space_group": "Cmcm", "property": "orbital make-up of the electronic states", "method": {"name": "r²SCAN, with Löwdin's projections of the states", "program": "our DFT code", "known_error": "In our tests on 61 crystals, our DFT code and VASP agreed within 0.05 eV on a centre and 1 point on a share nine times in ten, but another choice of orbitals often changes a share by 10 to 60% of itself, and typically moves a centre by 0.1 eV, or by 0.3 for an early metal's d and 0.7 for a metal's p."}, "notes": ["Our DFT code projects the states on free atoms' orbitals, made orthogonal by Löwdin's method, and our own script averages over energy, so counts and shares are approximate.", "A shell's centre is the mean energy of the middle 80% of its filled states, over all its element's atoms, and its marks are the means around their 10% and 90% points. Its count includes its share of the bonds, so a formally empty shell has one too.", "Energies are from the Fermi level, and states are counted down to −12 eV, or −17 for K 3p, Np 6d and S 3p. A shell may have gaps between its marks, so its centre is a mean and needn't be a level. Weight in a distant band can pull a mark far out, and the centre too.", "In reality the 5f states of Np are much changed by spin–orbit coupling and by correlation, which are left out, so their figures are only a rough guide.", "Densities of states are of both spins, and are converged to about 5%, except beside narrow peaks and in dips. Those at the Fermi level are averaged over about 0.1 eV, so beside a steep edge they take in its tail.", "The empty d shell of K isn't projected on, though those of Ca, Sr and Ba are. So the other atoms' figures take in part of that weight, and can read up to about a fifth higher than they would beside one of those three.", "The rest of the states lies in shells that aren't named, such as most elements' outer s, or in no orbital, as between the atoms. Most metals' empty p shells aren't projected on, so their neighbours' counts and shares take in part of that weight.", "The d shell of Np is wide enough to take in part of the neighbours' states, so its weight in the filled states and at the Fermi level can be too high.", "The remaining notes are on the crystal's structure and ground state.", "A partly filled 5f shell has several states in r²SCAN, and a calculation can end in one that is up to 0.1 eV per atom above the lowest, with another gap and another ranking of the magnetic orders. In our tests, r²SCAN's volumes for metals with moments on uranium, plutonium or americium ran from 6% too small to 15% too large.", "The ground state's moments on neptunium are the spins alone, without the orbital moments that spin–orbit coupling brings. The real moments on neptunium, and their order, may be quite different, and in many such metals they vanish.", "DFT can miss strong correlation in the 5f bands of neptunium, so the real states at the Fermi level may be quite different.", "r²SCAN can give a metal moments that are too large, or that the real one lacks, and can choose the wrong order."], "caution": "The crystal's structure or ground state is in some doubt; see the notes after the results.", "structure": {"cell": {"a": 3.886, "b": 14.009, "c": 13.775}, "sites": [["K", "4c", 0, 0.1064, 0.25], ["Rh", "4c", 0, 0.8387, 0.25], ["Np", "8f", 0, 0.3659, 0.0631], ["S", "4a", 0, 0, 0], ["S", "4c", 0, 0.4304, 0.25], ["S", "8f", 0, 0.2673, 0.6103]], "relaxed_in": "r²SCAN", "starting_structure": "a calculated one from the Alexandria database"}, "values": {"filled_shells": {"K 3p": {"electrons_per_atom": 6.0, "centre_eV": -14.41, "lower_mark_eV": -14.6, "upper_mark_eV": -13.9}, "Rh 4d": {"electrons_per_atom": 8.1, "centre_eV": -2.4, "lower_mark_eV": -5.1, "upper_mark_eV": -0.6}, "Np 6d": {"electrons_per_atom": 2.2, "centre_eV": null, "lower_mark_eV": null, "upper_mark_eV": -1.0}, "Np 5f": {"electrons_per_atom": 4.1, "centre_eV": -0.94, "lower_mark_eV": -2.4, "upper_mark_eV": -0.5}, "S 3p": {"electrons_per_atom": 4.5, "centre_eV": -3.87, "lower_mark_eV": -5.3, "upper_mark_eV": -1.9}}, "states_at_the_fermi_level_per_eV_per_atom": 0.29, "mean_states_per_eV_per_atom_in_ranges_from_the_fermi_level": {"−1.5 to 0 eV": 1.02, "−0.3 to 0 eV": 0.31, "0 to 0.3 eV": 0.39, "0 to 1.5 eV": 0.68}, "shares_at_the_fermi_level_percent": {"Np 5f": 41, "Rh 4d": 27, "S 3p": 22, "Np 6d": 6, "the rest": 4}, "states_at_the_fermi_level_per_eV_per_atom_of_its_element": {"Rh 4d": 0.63, "Np 6d": 0.074, "Np 5f": 0.48, "S 3p": 0.13}}, "ground_state": {"method": "r²SCAN", "program": "our DFT code", "energy_above_hull_meV_per_atom": 73, "magnetic_order": "antiferromagnetic", "kind_of_order_is_decided_in_this_method": false}, "notes_on_the_results": {"notes": ["Part of Np 6d lies far down, among the s bands, which pull its lower mark down to −13.3 eV, and can pull its centre too, which comes out at −4.62 eV, so neither is given as a value.", "Within 1.5 eV of the Fermi level the density of states, per eV and atom and averaged over about 0.1 eV, is highest (2.19) at −1.00 eV. It stays above half of that from −1.18 to −0.53 eV. Within 1.5 eV of the Fermi level it is lowest (0.14) at +0.80 eV.", "The remaining notes are on the crystal's structure and ground state.", "The magnetic order is undecided, since the lowest states are too close to rank with confidence."]}, "run_times": {"this_property": ["Our DFT code, r²SCAN single point with density of states (32 atoms, 81 k-points, 425-point k-mesh for the density of states, spin-polarised): 17 min on 16 vCPUs (Intel Xeon)."]}}